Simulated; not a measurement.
{"formula": "YIn2", "space_group": "P6/mmm", "property": "optical response and colour of a metal", "method": {"name": "r²SCAN", "program": "dft", "known_error": "In our tests on 21 metals, its reflectance near 633 nm missed the measured one by 4 percentage points in the median, but by 19 to 28 in copper, TiN and AuAl₂, and in an earlier test by 38 in VN."}, "notes": ["The spectrum is that of independent particles, without local fields or spin–orbit coupling. The free electrons' damping isn't calculated, but taken as 0.1 eV. The transitions between bands are smeared by 0.1 eV, and their lifetimes, which would smooth peaks and dips, are left out.", "A reflectance is a flat surface's at normal incidence, and the colour is that of its mirror reflection in daylight. They and ε are means over polarisations. The film is free-standing and has that mean ε, and the sunlight is AM1.5G. The sphere is far smaller than the wavelength, and a value for a range is a mean over photon energy. The dip is the lowest clear local minimum from 390 to 750 nm, and its place is only rough.", "The lowest plasmon is taken as the first energy at which ε₁ rises through zero with an ε₂ under 2, or under 5 if that zero is sharp. The strongest peak of energy loss can lie far higher. Over 8 eV ε₁ often grazes zero, so the plasmon can be many eV wide, and another zero could have counted. Its energy hasn't been tested against measurement."], "caution": "The crystal's structure or ground state is in some doubt; see the notes after the results.", "values": {"unscreened_plasma_energy_of_free_electrons_eV": 4.68, "least_unscreened_plasma_energy_over_polarisations_eV": 4.24, "polarisation_of_plasmon_and_onset": "along c", "lowest_plasmon_eV": 12.76, "interband_onset_eV": null, "reflectance_percent": {"450 nm": 55, "550 nm": 60, "633 nm": 57, "650 nm": 56}, "permittivity_at_633_nm": {"ε1": 2.2, "ε2": 25}, "dip_in_reflectance": {"wavelength_nm": 440, "reflectance_percent": 55}, "interband_ε2": {"0.5 eV": 25, "0.75 eV": 39, "1 eV": 35, "1.25 eV": 33, "1.5 eV": 29, "2 eV": 26, "3 eV": 17, "5 eV": 5.9}, "colour_CIELAB": {"L*": 81, "a*": -3, "b*": 3, "C*": 4}, "sunlight_absorbed_by_an_opaque_piece_percent": 40, "daylight_through_a_10_nm_film_percent": 18, "width_of_hyperbolic_range_eV": 0.0, "absorption_of_a_small_sphere_in_water_um2_per_um3": {"400 to 700 nm": 13, "700 to 1350 nm": 4.7}, "mean_interband_ε2_from_800_to_2500_nm": 33}, "structure": {"cell": {"a": 4.934, "c": 3.582}, "sites": [["Y", "1a", 0, 0, 0], ["In", "2d", "1/3", "2/3", 0.5]], "relaxed_in": "r²SCAN", "starting_structure": "a calculated one from the Alexandria database"}, "ground_state": {"method": "r²SCAN", "program": "dft", "energy_above_hull_meV_per_atom": 48, "magnetic_order": "none"}, "notes_on_the_results": {"notes": ["The free electrons' plasma energy is 4.68 eV (4.2 across c and 5.4 along c). The plasmon is given for light polarised along c, where the crystal conducts best. That polarisation's ε₁ first rises through zero at 1.18 eV, but with an ε₂ of 22 that is too damped to count as a plasmon. The lowest zero that is sharp, or has little loss, is the plasmon at 12.76 eV.", "Up to 8 eV, the mean ε₂ of the transitions between bands has a local peak of 38 at 0.8 eV. For light polarised along c, the ε₂ of the transitions between bands is already over 1 at 0.3 eV, the lowest energy that is looked at, so no onset is given. A clear window, in which it stays under 1 just above the plasmon, is looked for only where the plasmon lies under 5 eV.", "At 633 nm, by axis, ε is −0.85 + 24i across c and 8.3 + 28i along c.", "The absorption of a small sphere of it in water has no strong, clear peak between 0.5 and 5 eV, but rises to 74 μm² per μm³ by 5 eV. The sphere's plasmon needs ε₁ near −3.5 and a small ε₂.", "From 1.28 eV to 2.09 eV, ε₁ is negative for one polarisation and positive for another, and that is the widest of several such stretches. But to count as hyperbolic it has to be larger in size than ε₂ in both, and no such range is 0.05 eV wide. Within that stretch it comes nearest at 1.76 eV, where ε is −3.5 + 26i across c and 4.0 + 21i along c.", "The remaining notes are on the crystal's structure and ground state.", "Another structure of this formula, one built by analogy with a form of LuIn₂, in space group Cmmm, lies 30 meV per atom below the crystal."]}, "run_times": {"this_property": ["r²SCAN single point with independent-particle optics (3 atoms, 972 k-points, 47 bands, k·p interpolation between the k-points): 26 s on 4 vCPUs (Intel Xeon)."]}}